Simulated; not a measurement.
{"formula": "Ba4AgGe", "space_group": "C2/c", "property": "Bader charges", "method": {"name": "r²SCAN, with Bader's analysis of the density", "program": "our DFT code", "known_error": "In our tests on over 100 crystals, our DFT code's and VASP's mean charges of an element differed by 0.01 e in the median, and by about 0.3 e at most, in perchlorates, where our DFT code's match a calculation with all the electrons."}, "notes": ["Sites are numbered by element in the order of the structure's list, and are given only where an element's atoms differ by 0.05 e or more.", "A Bader charge is not an oxidation state: in a salt it's usually smaller, and in an alloy it also counts how the atoms share the space.", "Our own script averages the atoms' charges, and gives any maximum of the density on a bond between two like atoms of a non-metal or metalloid to those atoms."], "caution": "Some of these results are doubtful; see the notes after them.", "values": {"mean_charges_e": null}, "structure": {"cell": {"a": 10.791, "b": 15.334, "c": 8.011, "beta": 127.8}, "sites": [["Ba", "8f", 0.1318, 0.191, 0.1009], ["Ba", "8f", 0.1946, 0.452, 0.251], ["Ag", "4e", 0, 0.002, 0.25], ["Ge", "4e", 0, 0.6335, 0.25]], "relaxed_in": "r²SCAN", "starting_structure": "a calculated one from the Alexandria database"}, "ground_state": {"method": "r²SCAN", "program": "our DFT code", "energy_above_hull_meV_per_atom": 70, "magnetic_order": "ferromagnetic", "kind_of_order_is_decided_in_this_method": false}, "notes_on_the_results": {"notes": ["A run for this analysis departs from the ground state's: a moment differs by 0.19 μB. So one of the two isn't converged, or they are in different states. For that reason its figures, which follow, don't count as the crystal's values.", "Bader charges, in e, as each element's mean: Ba +0.90, Ag −1.41 and Ge −2.18.", "Where an element's atoms differ, their charges by site are: Ba1 +0.97 and Ba2 +0.82.", "The atoms' regions have mean volumes, in Å³, of: Ba 41.0, Ag 44.7 and Ge 53.1.", "The remaining notes are on the crystal's structure and ground state.", "DFT often gives a metal weak moments that the real one lacks, so this one's may not be real."]}, "run_times": {"this_property": ["Our DFT code, r²SCAN single point with Bader charges, 2 runs (12 atoms, 168 k-points, spin-polarised): 72 to 97 s each on 16 vCPUs (AMD EPYC)."]}}